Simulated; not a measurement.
{"formula": "GaSn2Ge", "space_group": "I-42d", "property": "relaxed structure and formation energy", "method": {"name": "r²SCAN", "program": "dft", "known_error": "On alloys and other crystals with few anions or none in our tests, it missed measured formation enthalpies by 0.05 eV per atom and volumes by 1.5% on average. Its competing phases and elements may have used any of our builds. Put on one zero, their energies agreed within 0.13 meV per atom in nine of ten, but about one magnetic run in fifty ended in another state."}, "notes": ["A learned potential took the relaxation's first steps, and DFT finished it. No distortion of lower symmetry was looked for, except any that an order of spins or orbitals brings, so the crystal may be unstable against one.", "The values with spin–orbit coupling rest on a further run, with no atom moved. All the others leave it out.", "The hull is built from a list of measured and predicted phases of these elements, in the same method. Most of those were relaxed by a learned potential and then loosely by DFT, which in a few left the potential's cell as it was.", "The states at the Fermi level are averaged over about 0.1 eV.", "Our list of phases has no other structure of this formula, so none was compared.", "r²SCAN puts grey tin, the reference for Sn, about 0.1 eV per atom too far below white tin, the metal (against the real difference in Mehl et al., arXiv:2010.07168). So a metal's formation energy can be about 0.1 eV too high for each Sn atom, as our fit to measured intermetallics also finds, with a wide scatter. That changes its energy above the hull only where elemental Sn is a competing phase."], "values": {"formation_energy_eV_per_atom": 0.097, "energy_above_hull_meV_per_atom": 97, "cohesive_energy_eV_per_atom": 3.21, "band_gap_eV": 0.0, "states_at_fermi_level_per_eV_per_atom": 0.51, "unenhanced_sommerfeld_coefficient_mJ_per_K2_per_mol_of_atoms": 1.21, "density_g_per_cm3": 5.44, "volume_Å3_per_atom": 28.99, "magnetic_order": "none", "formation_energy_with_spin_orbit_eV_per_atom": 0.095, "band_gap_with_spin_orbit_eV": 0.0, "states_at_fermi_level_with_spin_orbit_per_eV_per_atom": 0.49, "dimensions_of_bonding": 3, "is_polar": false, "nearest_neighbours_Å": {"Ga–Sn": 2.66, "Sn–Ge": 2.66}, "neighbours": {"Ga": "4 Sn at 2.66 Å [tetrahedron]", "Sn": "2 Ge at 2.66 Å and 2 Ga at 2.66 Å", "Ge": "4 Sn at 2.66 Å [tetrahedron]"}, "lowest_mixture_of_other_formulas": [{"formula": "Sn", "share_of_atoms": 0.5}, {"formula": "Ga", "share_of_atoms": 0.25}, {"formula": "Ge", "share_of_atoms": 0.25}], "energy_above_that_mixture_meV_per_atom": 97}, "structure": {"cell": {"a": 6.198, "c": 12.077}, "sites": [["Ga", "4a", 0, 0, 0], ["Sn", "8d", 0.2501, 0.25, 0.125], ["Ge", "4b", 0, 0, 0.5]], "relaxed_in": "r²SCAN", "before_relaxation": {"source": "a calculated one from the Alexandria database", "space_group": "I-42d", "cell": {"a": 6.275, "c": 12.227}, "sites": [["Ga", "4a", 0, 0, 0], ["Sn", "8d", 0.2507, 0.25, 0.125], ["Ge", "4b", 0, 0, 0.5]]}}, "notes_on_the_results": {"notes": ["The formation energy is relative to α-Ga, grey Sn and diamond Ge.", "No moments survive from a start with parallel spins."]}, "run_times": {"relaxation_and_ground_state": ["The learned potential PET-MAD, first guess at the structure, which DFT may not use (8 atoms): 20 s on 4 vCPUs (AMD EPYC).", "r²SCAN single point, 4 runs (8 atoms): from 9 s (147 k-points, light settings) to 20 s (392 k-points) on 4 vCPUs (AMD EPYC), summing to 57 s.", "r²SCAN relaxation (8 atoms, 200 k-points, 4 steps): 24 s on 4 vCPUs (AMD EPYC).", "r²SCAN single point with band energies (8 atoms, 200 k-points, bands at 112 k-points): 12 s on 16 vCPUs (AMD EPYC).", "r²SCAN single point with density of states (8 atoms, 75 k-points, 600-point k-mesh for the density of states): 22 s on 4 vCPUs (AMD EPYC).", "r²SCAN+SOC single point with density of states (8 atoms, 75 k-points, 600-point k-mesh for the density of states): 18 s on 16 vCPUs (AMD EPYC).", "Together these used 16 vCPU-minutes."]}}